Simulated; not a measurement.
{"formula": "Pr3TiSb5", "space_group": "P6_3/mcm", "property": "surface energy and work function", "of": {"face": "(1 0 -1 1)", "termination": "half a plane of TiSb2, with Pr at 0.65 Å beneath it as cut"}, "method": {"name": "r²SCAN+rVV10 on a slab", "program": "our DFT code", "known_error": "In our r²SCAN tests, work functions were 0.2 eV too low on average and up to 0.7 (37 faces of 16 crystals), and five elements' mean surface energies within 21% of measurement; compounds' are untested."}, "notes": ["The surface stress is rough: in our test on one face of a metal, it went from 0.8 to 1.9 N/m with the mesh and the thickness.", "The cut leaves half of one plane on each side, and a face that ends in a whole plane can have very different values.", "The slab is bare and stoichiometric. A learned potential (PET-OMat) chose its cut and starting positions, from which r²SCAN+rVV10 relaxed it. A reconstruction may have been missed, and no other thickness was tried.", "The values leave out spin–orbit coupling.", "The remaining notes are on the crystal's structure and ground state.", "Pr is calculated as trivalent, with its 4f electrons held in the core, so their moment and levels are left out. Its PAW file is pslibrary's, regenerated with an added f projector that was set by agreement with VASP.", "The ground state's values with spin–orbit coupling are our DFT code's without it, plus the changes that VASP finds in r²SCAN, since our DFT code can't add it with our PAW files that hold 4f electrons in the core."], "structure": {"cell": {"a": 9.49, "c": 6.231}, "sites": [["Pr", "6g", 0.3817, 0, 0.25], ["Ti", "2b", 0, 0, 0], ["Sb", "4d", "1/3", "2/3", 0], ["Sb", "6g", 0.7488, 0, 0.25]], "relaxed_in": "r²SCAN+rVV10", "starting_structure": "a measured one from the Crystallography Open Database", "slab": {"atoms": 108, "thickness_A": 14.9, "surface_cell": {"a": 11.35, "b": 17.58, "gamma": 78.8}}}, "values": {"surface_energy_J_per_m2": 0.97, "work_function_eV": 4.25, "tensile_surface_stress_averaged_over_directions_N_per_m": 1.7, "outer_atoms_move_out_from_slab_middle_A": {"Sb": 0.09, "Ti": -0.32}}, "ground_state": {"method": "r²SCAN+rVV10", "program": "our DFT code", "energy_above_hull_meV_per_atom": 25, "magnetic_order_without_4f_moments": "none"}, "notes_on_the_results": {"notes": ["Relaxing forms new Sb–Sb bonds of 2.94 Å in place of severed ones.", "The cut breaks 17.4 Pr–Sb (3.19 to 3.48 Å), 3.1 Pr–Pr (3.84 Å), 3.1 Ti–Sb (2.85 Å), 2.0 Sb–Sb (3.12 Å) and 1.0 Ti–Ti (3.12 Å) bonds per nm², for the two new faces together.", "Another cut of this face gives 1.01 J/m², as the mean of its two sides.", "Another cut of this face gives 0.99 J/m²."]}, "run_times": {"this_property": ["The learned potential PET-OMat, first guess at the structure, which DFT may not use (18 atoms): 10 s on 4 vCPUs (AMD EPYC).", "The learned potential PET-OMat, screening and relaxations of candidate slabs, 4 runs: from 73 s (at most 112 atoms, 1 face) to 3.9 min (at most 112 atoms, 11 faces) on 16 vCPUs, summing to 8.7 min.", "Our DFT code, r²SCAN+rVV10 relaxation in a fixed cell, 6 runs (cell with vacuum): from 76 s (36 atoms, 24 k-points, 4 steps) to 17 min (108 atoms, 12 k-points, 7 steps) on 16 vCPUs, summing to 39 min.", "Our DFT code, r²SCAN+rVV10 single point, 12 runs: from 23 s (18 atoms, 396 k-points) to 7.0 min (108 atoms, 18 k-points, cell with vacuum) on 16 vCPUs, summing to 34 min.", "Together these used 22 vCPU-hours.", "These runs were for 6 cuts of its faces together."]}}